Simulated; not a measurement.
{"material": "amorphous Sn₃₈In₃₅Ga₂₇ oxide", "nominal_atomic_percent": {"Ga": 10.04, "In": 13.01, "O": 62.83, "Sn": 14.13}, "how_its_cells_were_made": "The learned potential PET-MAD-S 1.6 cooled 6 melts of about 100 atoms (starting temperature 3600 to 4100 K) at 79 to 91 K/ps, with its pressure corrected to DFT's, to 45% of their starting temperature, and then to 300 K in a few ps. VASP, in r²SCAN+rVV10 without spin, then relaxed each glass's atoms and volume at 0 K. Springs kept the hot anions from pairing. So fast a quench leaves more disorder than a real glass has, and the composition may really crystallise or unmix.", "cell": "Number 1 of 6. One cell's values scatter about the glass's.", "atoms_in_the_cell": {"Ga": 10, "In": 12, "O": 61, "Sn": 14}, "structure": {"method": "A learned potential's quench, last relaxed in r²SCAN+rVV10 by our DFT code.", "cubic_cell_side_angstrom": 10.655, "positions_angstrom": {"Ga": [[1.65, 3.39, 3.21], [7.39, 1.54, 5.64], [1.62, 0.98, 5.46], [4.94, 2.71, 2.83], [5.53, 4.3, 6.87], [9.01, 3.22, 0.66], [9.76, 8.4, 9.08], [2.5, 7.64, 7.11], [0.42, 3.71, 9.17], [7.57, 9.17, 4.36]], "In": [[8.01, 0.31, 0.59], [10.2, 6.34, 4.31], [1.98, 8.54, 10.22], [0.79, 0.78, 0.67], [5.29, 7.36, 9.4], [5.49, 3.18, 10.18], [7.36, 5.7, 1.45], [6.61, 10.56, 8.41], [10.02, 0.82, 8.33], [9.69, 8.66, 1.41], [2.12, 4.37, 6.36], [4.0, 5.74, 2.06]], "O": [[8.91, 6.8, 8.3], [6.23, 0.34, 6.43], [6.15, 10.07, 0.58], [6.78, 3.27, 5.8], [0.11, 0.21, 4.47], [0.81, 8.11, 7.53], [0.32, 10.0, 9.67], [6.18, 6.05, 7.68], [10.23, 2.28, 10.26], [4.68, 5.36, 10.63], [8.05, 1.02, 9.31], [6.41, 8.58, 8.11], [8.25, 2.08, 1.88], [3.47, 3.31, 9.69], [9.38, 4.1, 8.39], [1.26, 4.35, 0.1], [8.94, 3.14, 4.36], [3.88, 8.73, 6.23], [2.46, 6.58, 0.83], [8.05, 0.36, 4.37], [0.18, 7.39, 10.39], [8.98, 1.84, 6.71], [9.09, 9.45, 7.55], [6.44, 3.65, 8.37], [9.03, 8.16, 5.25], [2.77, 10.6, 4.29], [3.41, 3.8, 2.69], [1.71, 2.77, 4.97], [3.87, 3.52, 7.09], [10.58, 7.28, 2.51], [3.91, 9.74, 1.99], [8.23, 5.45, 5.97], [3.26, 0.89, 6.63], [8.29, 5.88, 3.32], [8.56, 9.02, 10.41], [0.61, 2.13, 2.36], [6.59, 7.72, 5.29], [9.41, 5.01, 0.88], [1.36, 9.41, 1.52], [1.5, 5.02, 8.28], [5.21, 1.69, 4.27], [7.75, 8.82, 2.55], [9.73, 0.04, 1.78], [5.36, 5.28, 5.13], [5.66, 9.55, 4.05], [7.39, 3.93, 0.05], [7.08, 6.58, 10.26], [4.98, 1.1, 9.15], [5.71, 6.93, 2.05], [0.93, 5.05, 3.04], [3.58, 7.41, 3.47], [0.19, 4.97, 5.78], [2.54, 0.84, 10.2], [1.15, 2.38, 8.06], [4.0, 9.04, 10.03], [5.03, 1.91, 1.16], [6.12, 4.19, 2.66], [3.02, 6.24, 6.03], [3.25, 7.01, 8.76], [1.11, 8.18, 4.74], [0.8, 0.14, 6.9]], "Sn": [[4.63, 7.16, 5.2], [5.73, 8.89, 2.16], [2.84, 5.23, 9.75], [2.26, 8.98, 3.24], [4.55, 0.08, 5.3], [7.67, 7.43, 6.91], [0.53, 5.87, 1.21], [3.14, 1.89, 8.34], [7.72, 5.16, 8.98], [7.17, 4.63, 4.35], [9.56, 1.39, 3.37], [9.35, 3.78, 6.34], [4.28, 0.2, 0.28], [10.58, 9.26, 6.04]]}}, "density": {"method": "The volume that VASP's r²SCAN+rVV10 gave after the learned potential's quench.", "known_error": "It was 4% from the measured density (root mean square) in 45 oxide glasses and dense films.", "g_per_cm3": 6.47}, "thermal_conductivity": {"method": "Calculated by the harmonic theory of Allen and Feldman, in r²SCAN+rVV10 without spin, by our plane-wave PAW DFT code. That relaxed the cell's atoms again at its volume, to 0.003 eV/Å, and found its force constants by perturbation theory, at 500 eV and Γ. They were interpolated to 4×4×4 wavevectors, with the long-ranged forces of the Born charges. A mode's diffusivity sums its couplings to the others by the heat flux, and we gave that sum's delta function a Gaussian's standard deviation of 1.1 meV, which is four spacings of the lower half of the modes. The modes have Bose–Einstein statistics, and the structure is frozen at every temperature. Anharmonicity, the long free paths of sound waves, any electrons' heat and a film's interfaces are left out.", "known_error": "It usually reads low, and it failed its check on films. For about 55 bulk oxide glasses at room temperature, it gave a median 0.8 of the measured value, and 0.65 to 1.1 for eight in ten. About a quarter of those were measured as diffusivities, which we multiplied by our own heat capacities. For 19 oxide and nitride films the median was 0.8 too, but that range was 0.5 to 1.6, and it predicted the changes between one laboratory's films no better than assuming none. In–Zn and In–Ga–Zn oxides read 0.45 to 0.75, and no oxide of Hf or Zr could be checked. Other temperatures are nearly unchecked, and the cold values can be much lower still, as Si₃N₄'s was at 100 K.", "cautions": ["Some of these results are doubtful; see the notes after them."], "at_300_k_w_per_m_k": 0.869, "along_x_y_and_z_at_300_k_w_per_m_k": [0.927, 0.855, 0.826], "by_temperature_w_per_m_k": {"100 K": 0.484, "150 K": 0.637, "200 K": 0.743, "250 K": 0.817, "300 K": 0.869, "400 K": 0.934, "500 K": 0.969, "600 K": 0.99}, "notes_on_the_results": {"cautions": ["In this cell, some interpolated modes away from Γ are imaginary, and are left out."]}}, "dielectric_response": {"method": "Perturbation theory in r²SCAN+rVV10 by our DFT code, on a shifted 2×2×2 mesh, with the ions' part from the harmonic modes at Γ. One soft mode can dominate that part in a cell.", "known_error": "These weren't themselves checked against measurements. In 356 oxide cells both constants were a median 2% above those of a method in VASP, whose static constant erred by about 25% against measured oxides. That one was 1.6 to 1.8 times too high for five of nine films with much La or Zr, and only 0.4 to 0.6 of the four highest measured constants, those of Nb₂O₅, SrTa₂O₆, LaLuO₃ and a bismuth borate.", "electronic_dielectric_constant": 4.26, "static_dielectric_constant": 26.8, "mean_born_charges_e": {"Ga": 3.05, "In": 3.37, "O": -2.09, "Sn": 4.04}}, "run_times": ["r²SCAN+rVV10 relaxation, perturbation theory with a field and Allen–Feldman sums in our DFT code (97 atoms): 672 s on 16 vCPUs (AMD EPYC)."]}